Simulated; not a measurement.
{"formula": "LaAg2Ga2", "space_group": "I4/mmm", "property": "orbital make-up of the electronic states", "method": {"name": "r²SCAN, with Löwdin's projections of the states", "program": "our DFT code", "known_error": "In our tests on 61 crystals, our DFT code and VASP agreed within 0.05 eV on a centre and 1 point on a share nine times in ten, but another choice of orbitals often changes a share by 10 to 60% of itself, and typically moves a centre by 0.1 eV, or by 0.3 for an early metal's d and 0.7 for a metal's p."}, "notes": ["Our DFT code projects the states on free atoms' orbitals, made orthogonal by Löwdin's method, and our own script averages over energy, so counts and shares are approximate.", "A shell's centre is the mean energy of the middle 80% of its filled states, over all its element's atoms, and its marks are the means around their 10% and 90% points. Its count includes its share of the bonds, so a formally empty shell has one too.", "Energies are from the Fermi level, and states are counted down to −12 eV, or −17 for La 5d, Ga 4s and Ga 4p. A shell may have gaps between its marks, so its centre is a mean and needn't be a level. Weight in a distant band can pull a mark far out, and the centre too.", "Densities of states are of both spins, and are converged to about 5%, except beside narrow peaks and in dips. Those at the Fermi level are averaged over about 0.1 eV, so beside a steep edge they take in its tail.", "The rest of the states lies in shells that aren't named, such as most elements' outer s, or in no orbital, as between the atoms. Most metals' empty p shells aren't projected on, so their neighbours' counts and shares take in part of that weight.", "The d shell of La is wide enough to take in part of the neighbours' states, so its weight in the filled states and at the Fermi level can be too high.", "The f shell of La is empty in the free atom, so its count is mixed in from other states, and its weight in the filled states and at the Fermi level depends much on the projection."], "values": {"filled_shells": {"La 5d": {"electrons_per_atom": 2.1, "centre_eV": -1.97, "lower_mark_eV": -6.5, "upper_mark_eV": -0.2}, "La 4f": {"electrons_per_atom": 0.1, "centre_eV": -1.62, "lower_mark_eV": -5.4, "upper_mark_eV": -0.2}, "Ag 4d": {"electrons_per_atom": 9.7, "centre_eV": -5.03, "lower_mark_eV": -5.9, "upper_mark_eV": -4.2}, "Ga 4s": {"electrons_per_atom": 1.2, "centre_eV": -6.54, "lower_mark_eV": -8.3, "upper_mark_eV": -1.9}, "Ga 4p": {"electrons_per_atom": 2.5, "centre_eV": -2.31, "lower_mark_eV": -6.0, "upper_mark_eV": -0.3}}, "states_at_the_fermi_level_per_eV_per_atom": 0.47, "mean_states_per_eV_per_atom_in_ranges_from_the_fermi_level": {"−1.5 to 0 eV": 0.58, "−0.3 to 0 eV": 0.56, "0 to 0.3 eV": 0.41, "0 to 1.5 eV": 0.35}, "shares_at_the_fermi_level_percent": {"La 5d": 40, "Ga 4p": 40, "Ag 4d": 6, "Ga 4s": 4, "La 4f": 4, "the rest": 7}, "states_at_the_fermi_level_per_eV_per_atom_of_its_element": {"La 5d": 0.94, "La 4f": 0.083, "Ag 4d": 0.069, "Ga 4s": 0.05, "Ga 4p": 0.47}}, "structure": {"cell": {"a": 4.492, "c": 10.436}, "sites": [["La", "2a", 0, 0, 0], ["Ag", "4d", 0, 0.5, 0.25], ["Ga", "4e", 0, 0, 0.3829]], "relaxed_in": "r²SCAN", "starting_structure": "a calculated one from the Alexandria database"}, "ground_state": {"method": "r²SCAN", "program": "our DFT code", "energy_above_hull_meV_per_atom": 33, "magnetic_order": "none"}, "notes_on_the_results": {"notes": ["Within 1.5 eV of the Fermi level the density of states, per eV and atom and averaged over about 0.1 eV, is highest (0.85) at −0.40 eV. It stays above half of that from −0.88 to +0.13 eV. Within 1.5 eV of the Fermi level it is lowest (0.26) at +1.35 eV."]}, "run_times": {"this_property": ["Our DFT code, r²SCAN single point with density of states (5 atoms, 9×9×9 k-mesh, 16×16×16 k-mesh for the density of states): 30 s on 4 vCPUs (AMD EPYC)."]}}